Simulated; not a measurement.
{"formula": "Y3RhPd2Sn3", "space_group": "P-62m", "property": "electric field gradients and quadrupole couplings", "method": {"name": "r²SCAN", "program": "our DFT code", "known_error": "In our tests on 74 crystals, 83 quadrupole couplings of various elements lay typically 10% from the measured ones, and within 25% four times in five, though small ones can be far off."}, "notes": ["The gradients are for atoms at rest. Vzz is the tensor's principal value of largest size. A coupling is the size of eQVzz/h, for the isotope's tabulated quadrupole moment Q (Stone, IAEA, INDC(NDS)-0833, 2021).", "Spin–orbit coupling is left out, which can move the gradients at and beside Sn. In our tests it moved some heavy elements' by next to nothing, and Bi's in Bi₂Se₃ by over half.", "The gradient at Pd is what is left of large parts that cancel. In our repeats of gradients over 0.3 × 10²¹ V/m² that passed our other checks, our DFT code's and VASP's sizes differed by over a quarter at 3 of 36 sites of Pd and 12 of 55 of Pt."], "caution": "Some of these results are doubtful; see the notes after them.", "structure": {"cell": {"a": 7.63, "c": 3.819}, "sites": [["Y", "3f", 0.4016, 0, 0], ["Rh", "1a", 0, 0, 0], ["Pd", "2d", "1/3", "2/3", 0.5], ["Sn", "3g", 0.7407, 0, 0.5]], "relaxed_in": "r²SCAN", "starting_structure": "a calculated one from the Open Quantum Materials Database"}, "values": {"sites": {"Y": {"Vzz_1e21_V_per_m2": -0.56, "asymmetry": 0.46}, "Rh": {"Vzz_1e21_V_per_m2": 9.5, "asymmetry": 0.0}, "Pd": {"Vzz_1e21_V_per_m2": 14.8, "asymmetry": 0.0, "Vzz_axis": "along c", "isotope": "105Pd", "quadrupole_coupling_size_MHz": 235, "highest_NQR_line_MHz": 70.6}, "Sn": {"Vzz_1e21_V_per_m2": -4.85, "asymmetry": 0.07}}}, "ground_state": {"method": "r²SCAN", "program": "our DFT code", "energy_above_hull_meV_per_atom": 0, "magnetic_order": "none"}, "notes_on_the_results": {"notes": ["By Löwdin's projections, Pd's d orbitals hold 9.32 electrons, and dxy + dx²−y² − (dxz + dyz)/2 − dz² is −0.01, with z along the axis of Vzz. These counts move charge from anions to cations, so they compare only between sites with like neighbours, and to about 0.03 electron. A positive imbalance makes Vzz more positive, but uneven p orbitals, which aren't counted, often outweigh it.", "At Y, Rh and Sn, a coarser mesh of k-points may change the gradient by up to a quarter, or by 0.04 × 10²¹ V/m² where it is small."]}, "run_times": {"this_property": ["Our DFT code, r²SCAN single point with electric field gradients (9 atoms, 2,541 k-points): 22 s on 16 vCPUs (AMD EPYC).", "Our DFT code, r²SCAN single point with electric field gradients (9 atoms, 1,377 k-points): 47 s on 4 vCPUs (AMD EPYC).", "Our DFT code, r²SCAN single point (9 atoms, 637 k-points): 38 s on 4 vCPUs (AMD EPYC).", "Together these used 12 vCPU-minutes."]}}